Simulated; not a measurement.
{"formula": "Ba2SiO4", "space_group": "Pnma", "property": "core-level shift in X-ray photoemission", "of": {"line": "O 1s", "reference": "IrO₂, in space group 136"}, "method": {"name": "r²SCAN without spin–orbit coupling, with a core electron taken out of one atom in a supercell of 56 atoms, and the valence electrons relaxed (ΔSCF). Our own script subtracts the reference crystal's result", "program": "VASP 6.6.1, with our DFT code and pydefect 0.10.1 for a charged supercell's images", "known_error": "In our tests on 16 lines of oxides with a gap, 11 shifts were 0.4 to 1.5 eV above the measured ones, by 1.1 on average, and the others, which were Ti's and those of the narrow-gap Bi₂O₂Se, were up to 0.8 below them."}, "notes": ["The hole leaves the supercell charged. The screening part includes a correction of +0.63 eV for its periodic images, with the electrons' permittivity of 3.3 to 3.4 that our DFT code gives in r²SCAN.", "Counted from the valence band's top, as the known error's measurements of such crystals are too, a shift tells as much of that top as of the atom's charge. Counted from the Fermi level, as most spectra are, the line would lie higher by up to that top's real distance from the conduction band. The top is r²SCAN's, whose error differs between kinds of state, so a small shift between two crystals with unlike tops may be the functional's.", "The sites of O are numbered as the structure lists them, and a value without a site is the mean over its atoms.", "A positive shift is a higher binding energy than the reference's. The initial-state part is from the level's depth in the ground state, and the screening part is positive where the hole is screened less well than in the reference. Satellites, vibrations and surfaces are left out.", "The level's depth is from the crystal's own cell, and the screening part from two runs of the supercell with the same settings, with the hole and without. There the hole's atom is a species of its own, and the others may have softer PAW files.", "The reference was calculated at its measured structure.", "The remaining notes are on the crystal's structure and ground state.", "The gap in r²SCAN is typically 20 to 30% too narrow, by our tests."], "structure": {"cell": {"a": 7.521, "b": 5.802, "c": 10.257}, "sites": [["Ba", "4c", 0.0086, 0.25, 0.1943], ["Ba", "4c", 0.3389, 0.25, 0.9155], ["Si", "4c", 0.272, 0.25, 0.5794], ["O", "4c", 0.1941, 0.25, 0.4291], ["O", "4c", 0.4885, 0.25, 0.584], ["O", "8d", 0.1929, 0.0189, 0.6498]], "relaxed_in": "r²SCAN", "starting_structure": "a calculated one from the Materials Project"}, "values": {"binding_energy_from_the_valence_band_top_eV": 528.07, "binding_energy_shift_eV": -1.93, "initial_state_part_eV": -4.07, "screening_part_eV": 2.14, "binding_energy_from_the_valence_band_top_by_site_eV": {"O1": 528.16, "O2": 527.98, "O3": 528.08}, "binding_energy_shift_by_site_eV": {"O1": -1.84, "O2": -2.02, "O3": -1.92}, "initial_state_part_by_site_eV": {"O1": -3.98, "O2": -4.15, "O3": -4.07}, "screening_part_by_site_eV": {"O1": 2.14, "O2": 2.12, "O3": 2.15}, "counted_from": "the valence band's top", "reference_counted_from": "the Fermi level"}, "ground_state": {"method": "r²SCAN", "program": "our DFT code", "energy_above_hull_meV_per_atom": 0, "magnetic_order": "none"}, "run_times": {"this_property": ["Our DFT code, r²SCAN DFPT permittivity and Born charges with their ground state (28 atoms, 24 k-points, 24-point k-mesh for the density and further k-points of its own for the field's response): 16 s on 16 vCPUs (AMD EPYC).", "pydefect, image-charge correction: 2 s on 4 vCPUs (AMD EPYC).", "Its runs, timed or not, include those on its reference."]}}